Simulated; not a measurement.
{"formula": "ZnC6H2O4N2·2H2O", "space_group": "P-1", "property": "point defect", "of": {"defect": "N vacancy"}, "method": {"name": "r²SCAN+rVV10 supercell at one k-point, searched from several starting structures in PBEsol, corrected for its size, and set against HSE06's band edges", "program": "VASP 6.6.1, with our DFT code for the band edges and the permittivity, and pydefect 0.10.1 for the correction", "known_error": "Seven anion vacancies' levels were 0.6 eV from measured ones on average; formation energies were 0.5 eV off for Schottky and Frenkel pairs, nearly all in halides, and a like calculation of neutral oxygen vacancies was 0.8 eV off."}, "notes": ["Charges from +3 to −1 were calculated, in a supercell of 84 atoms whose images lie 9.5 Å apart. There, at one mean-value k-point, away from Γ, VASP relaxed 15 defect structures with PBEsol, and then, with r²SCAN+rVV10, the best at each charge that the defect held. A relaxation stops, often at its first step in the second functional, once it is predicted to gain under 4 meV more in the first or 8 meV in the second, and that gain is counted. One that runs out of steps may have up to 50 meV left. The size correction (after Kumagai and Oba) uses a static permittivity of 3.8 to 5.8 by axis.", "The remaining notes are on the crystal's structure and ground state.", "The gap in r²SCAN+rVV10 is typically 20 to 30% too narrow, by our tests."], "caution": "Some of these results are doubtful; see the notes after them.", "structure": {"cell": {"a": 4.973, "b": 6.392, "c": 7.007, "alpha": 100.38, "beta": 102.99, "gamma": 112.57}, "sites": [["Zn", "1a", 0, 0, 0], ["C", "2i", 0.0938, 0.8758, 0.3796], ["C", "2i", 0.1058, 0.8575, 0.576], ["C", "2i", 0.2151, 0.7454, 0.247], ["O", "2i", 0.1916, 0.7724, 0.0697], ["O", "2i", 0.3351, 0.6288, 0.3233], ["O", "2i", 0.4365, 0.287, 0.1323], ["N", "2i", 0.0132, 0.9832, 0.695], ["H", "2i", 0.1978, 0.7459, 0.6371], ["H", "2i", 0.4274, 0.436, 0.1912], ["H", "2i", 0.4182, 0.6934, 0.9452]], "relaxed_in": "r²SCAN+rVV10", "starting_structure": "a measured one from the Crystallography Open Database"}, "values": {"host_band_gap_eV": 3.6, "stable_charges": [0, -1], "further_charges_may_be_stable": true, "transition_levels": [{"charges": "0/-1", "above_valence_band_eV": 2.33, "below_conduction_band_eV": 1.27}], "formation_energy_with_fermi_level_at_valence_band_top_eV": {"0": 2.02, "-1": 4.35}, "formation_energy_with_fermi_level_in_mid_gap_eV": 2.02, "growth_for_these_energies": {"chemical_potentials_from_elements_at_0_K_eV": {"N": -0.03}, "in_equilibrium_with": ["the phases into which the crystal would decompose, in its place", "elemental C", "solid C₃H₃O₃N₃ from the Materials Project", "solid NH₄CH₂O₂N from the Materials Project", "solid NH₄HCO₃ from the Materials Project"]}, "unpaired_electrons": {"0": 1, "-1": 0}, "capture_of_a_carrier": {"charge_before": -1, "captures": "hole", "zero_phonon_line_eV": 2.33, "relaxation_energy_eV": 0.66, "mean_phonon_energy_meV": 129, "huang_rhys_factor": null, "classical_barrier_to_nonradiative_capture_eV": 1.07, "emission_peak_if_radiative_eV": 1.68, "emission_width_at_300_K_eV": 0.69}}, "ground_state": {"method": "r²SCAN+rVV10", "program": "our DFT code", "energy_above_hull_meV_per_atom": 150, "magnetic_order": "none"}, "notes_on_the_results": {"notes": ["Aligned by the mean electrostatic potential, HSE06's valence-band top lies 0.90 eV below r²SCAN+rVV10's, and its conduction-band bottom 0.45 eV above r²SCAN+rVV10's, whose gap is 2.25 eV with the supercell's settings. Unless it is said below, a deep level stays put while those edges move, so its depth changes by that edge's shift.", "At a charge of 0, with one unpaired electron and 60% of the atoms' spin on two C, one H atom nearby moves 1.2 Å towards the site, and then has 1 C at 1.08 Å, and two C have formed a bond of 1.38 Å. At a charge of −1, one H atom nearby moves 1.1 Å towards the site, and then has 1 C at 1.09 Å, and two C have formed a bond of 1.43 Å.", "By these energies the crystal can't form from H₂, N₂ and O₂ at 1000 K and 1 bar (−0.71 eV for H, −1.03 eV for N and −1.10 eV for O), so, of the growths that its competing phases allow, the one that needs the least of those gases is taken, whether or not it is the best. These energies put the crystal 149 meV per atom above its competing phases of other formulas, so it is taken as level with them, which narrows the chemical potentials' range or fixes them.", "At a charge of −1 the defect can capture a hole from the valence-band top, which frees 2.33 eV. The atoms then move, by 1.8 amu^½ Å in mass-weighted distance, and give 0.66 eV to phonons, so the emission peaks at 1.68 eV. Of that relaxation, 0.27 eV is the correction for the cell's size, mostly for the ions' polarisation beyond it. The motion and its forces are only those within the cell. By the forces that set off that motion, the phonons' mean energy is 129 meV, and so the Huang–Rhys factor is 5.1. That makes the band 0.68 eV wide at half its height in the cold, and 0.69 eV at 300 K. The two states' parabolas cross 1.1 eV up, which is the classical barrier to capture without light. Any error in HSE06's gap passes into these energies. Stiff modes rule the phonons' mean energy, and far softer ones the atoms' motion, so that Huang–Rhys factor can't be trusted. The hole is taken from its band's edge, though by this method it first traps itself in this crystal, by 0.34 eV, which would lower the zero-phonon line by as much. In our tests in GaN, this method's emission peaks were 0.15 to 0.9 eV too low.", "The charge +1 would be stable if its energy weren't taken to move with the valence-band top from r²SCAN to HSE06. In our runs HSE06 gave about two thirds of such defects a positive charge, so any level near that band may be wrong, and +1 may be stable.", "These numbers aren't settled, and are only for information. With the Fermi level at the valence-band top, the formation energy came out at 3.58 eV at a charge of +1.", "No growth is in equilibrium with so unstable a crystal. Its own atoms' chemical potentials are on average 0.15 eV higher than those that are used, and one element's may be many times that, which would shift the formation energies, but not the levels.", "Only the nearest neighbours are listed, so longer bonds may be left out. HSE06 often makes so wide a gap too narrow, by a few tenths of an eV or, in the widest, by over 2 eV, so levels may lie further from one edge or both than is given, and one just inside the true gap may be missed. The edges' error also passes into the formation energies of charged states, and of those with a shallow or localised carrier.", "The remaining notes are on the crystal's structure and ground state.", "Its volume ends 6% smaller than in the measured structure from which it began. The calculation leaves out thermal and zero-point expansion."]}, "run_times": {"this_property": ["Our DFT code, r²SCAN single point (21 atoms, 60 k-points): 9 s on 4 vCPUs (AMD EPYC).", "Our DFT code, r²SCAN single point (21 atoms, 240 k-points): 13 s on 16 vCPUs (AMD EPYC).", "Our DFT code, r²SCAN single point with band energies, 3 runs (21 atoms, 60 k-points): from 6 s (bands at 30 k-points) to 10 s (bands at 212 k-points) on 16 vCPUs (AMD EPYC), summing to 23 s.", "Our DFT code, HSE06 single point with band energies (21 atoms, 60 k-points, bands at 3 k-points): 54 s on 16 vCPUs (AMD EPYC).", "Our DFT code, r²SCAN single point with band energies (21 atoms, 108 k-points, bands at 4 k-points): 5 s on 16 vCPUs (AMD EPYC).", "Our DFT code, r²SCAN DFPT Γ-point phonons, permittivity and Born charges with their ground state (21 atoms, 96 k-points, further k-points of its own for the field's response): 80 s on 16 vCPUs (Intel Xeon).", "pydefect, finite-size charge corrections, 15 runs: 2 to 4 s each on 4 vCPUs (AMD EPYC), summing to 41 s.", "Its runs, timed or not, include those on the perfect crystal, and any on an element, but not those behind its hull of competing phases."]}}